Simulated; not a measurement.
{"material": "amorphous SiO₂/largely crystalline HfO₂ with an oxide layer of 75% Sc and 25% Mg", "family": "dipole layers between amorphous silica and largely crystalline hafnia", "design": {"dopant": "Mg", "codopant": "Sc", "share": 75}, "added_cations_1e14_per_cm2": {"Mg": 1.81, "Sc": 5.44}, "method": "Learned potentials made this structure. NEP89 quenched the two films, and PET-MAD relaxed them, and then, with every mass set to 25 u, melted the middle of the stack at 5000 K, held it at 3200 K for 4.5 ps, cooled it to 1400 K in 9 ps and then to 100 K, and relaxed it. r²SCAN at 500 eV (PAW, Γ point, dipole correction) then relaxed it for up to 12 steps, towards 0.12 eV/Å. Atoms tagged 0 stayed where the potentials put them, and those tagged 2 moved as one body. The undoped stacks' and crystalline oxides' values were calculated beforehand in the DFT code, with the same PAW files. A threshold shift is the vacuum step of a blank, which is the same stack with a layer of HfO₂, less this stack's.", "check_against_measurements": "This method missed its check: for six elements, differences between mean shifts were 0.32 V off, where 0.25 was allowed and predicting no change gives 0.44. That supports a large change's direction, and not its size. The other quantities are unchecked. Measured with Sc alone, in other stacks: −0.05 V for a whole film of its oxide, with fixed charge taken out (Adachi et al., ECS Transactions 11(4), 157, 2007).", "limits": "There is no silicon channel, gate metal or fixed charge, and the layer was put at the interface by hand. The potentials have no explicit long-range electrostatics. PET-MAD's energies favour large dipoles more than r²SCAN's do, so it probably exaggerates differences between layers. The slab's free faces can set its gap. The melt's height is fixed by an assumed volume for each oxide, which the added thickness mostly repeats.", "note": "This is one small glass. Its step scatters from glass to glass by 0.6 to 1.2 V, depending on the layer, so only the mean of many is a prediction. A state's shares are as the DFT code divides it among the atoms, and another division would give other shares.", "zero_of_the_shifts": "The blank only adds HfO₂ to HfO₂, which should shift nothing, yet its vacuum step lies 0.26 ± 0.05 V from that of the stack with no layer, for an unknown cause. So the zero of these shifts is unsure by about that much, and those from the blank were mostly more negative than the measured ones. This layer's mean shift is negative from the blank and positive from the stack with no layer, so the calculation doesn't show which way it moves a threshold.", "threshold_shift_of_all_cells_V": {"mean": -0.183, "standard_error": 0.07, "cells": 128, "mean_from_the_stack_with_no_layer": 0.082}, "r2SCAN": {"vacuum_step_hafnia_less_silica_eV": -0.708, "slab_gap_eV": 4.479, "highest_filled_state_shares": {"O": 0.95, "Si": 0.0, "Hf": 0.04, "Sc": 0.0, "Mg": 0.0}, "lowest_empty_state_shares": {"O": 0.36, "Si": 0.02, "Hf": 0.14, "Sc": 0.48, "Mg": 0.01}, "threshold_shift_V": -0.876, "largest_force_left_eV_per_angstrom": 0.082, "dopants": {"Mg": {"effective_coordination_number": 4.51, "oxygen_bond_angstrom": 2.068, "share_of_its_oxygens_on_Si": 0.75, "share_of_its_oxygens_on_Hf": 0.25}, "Sc": {"effective_coordination_number": 4.72, "oxygen_bond_angstrom": 2.082, "share_of_its_oxygens_on_Si": 0.4, "share_of_its_oxygens_on_Hf": 0.64}}, "Si_O_Si_bridges": 42, "oxygens_on_one_Si": 12, "O_O_bonds": 0}, "structure_from_the_learned_potentials": {"cell_angstrom": [10.5, 10.5, 28.0], "elements": "O O Si O O O O Si O O O Si O O O Si O Si Si O O O O O O O Si O Si Si O O O Si O O Si O Si O Si O O O O Si O O Si O Si O O O O Si O O Si O O Si Si O O Si Si O Si Si O O O Hf O Hf O Hf Hf Hf Hf Hf O O O O O Hf O O O O O O O Hf O Hf O Hf O Hf O O Hf O Hf O Hf O O O Hf O O O O Hf O O O O O Hf O Hf Hf O O O Hf O Hf O O O O Hf O Hf O O O O O Sc O Sc O O Mg O O Sc O Mg O Sc Sc O O Sc O", "tags": "0111011001111001111101001101100101010000011001100000110001111011000011011112221212222212111212112221222111221211112221221212112112111111222221211111111111111111111", "positions_angstrom": [[8.967, 6.445, 8.083], [0.288, 3.526, 15.413], [4.093, 4.076, 13.471], [4.922, 6.758, 9.633], [9.405, 0.626, 7.969], [7.973, 6.605, 12.234], [9.332, 5.099, 10.36], [9.169, 3.607, 6.214], [5.308, 5.463, 5.255], [7.174, 1.917, 13.254], [5.468, 9.243, 9.982], [6.532, 0.547, 12.617], [5.723, 9.57, 17.54], [7.286, 8.563, 7.847], [1.901, 3.538, 7.496], [2.677, 9.281, 14.723], [7.508, 0.366, 9.571], [2.062, 4.34, 8.895], [9.097, 10.487, 9.379], [2.433, 9.702, 9.544], [4.008, 9.13, 7.336], [3.65, 4.691, 9.021], [6.119, 5.39, 7.688], [0.86, 5.498, 8.756], [2.267, 1.125, 11.175], [5.531, 10.435, 13.696], [3.455, 10.267, 8.331], [8.472, 4.173, 12.898], [1.451, 10.306, 10.716], [6.698, 5.622, 6.136], [3.082, 10.198, 5.174], [10.272, 0.436, 10.456], [2.336, 0.606, 7.507], [2.249, 2.698, 11.575], [7.866, 4.524, 5.789], [1.165, 8.717, 15.157], [9.377, 0.523, 6.342], [7.292, 7.122, 5.78], [1.704, 3.716, 5.893], [3.676, 7.601, 5.04], [1.979, 0.696, 5.912], [3.701, 3.253, 12.122], [5.352, 7.62, 11.972], [3.804, 6.419, 7.22], [4.608, 0.813, 8.854], [4.39, 7.171, 13.238], [5.734, 1.04, 11.274], [8.884, 2.026, 5.89], [8.414, 7.812, 8.757], [9.402, 3.874, 7.799], [4.685, 5.792, 8.411], [0.396, 0.261, 5.765], [1.752, 3.494, 10.239], [7.663, 3.682, 15.247], [2.661, 4.949, 5.33], [9.754, 5.168, 8.704], [0.123, 4.007, 5.532], [10.361, 5.858, 12.957], [7.226, 3.435, 13.689], [3.081, 8.151, 13.503], [7.411, 7.468, 10.013], [7.172, 8.71, 6.213], [9.087, 5.492, 11.974], [5.768, 4.201, 13.641], [8.358, 9.813, 5.844], [4.127, 9.036, 5.719], [3.829, 6.07, 5.637], [2.122, 2.226, 5.337], [5.876, 7.756, 10.432], [5.868, 0.293, 9.858], [5.762, 9.239, 5.547], [9.474, 8.887, 9.271], [9.513, 9.81, 17.272], [1.387, 1.968, 14.609], [0.517, 1.76, 18.998], [3.969, 9.436, 21.425], [0.467, 5.554, 22.905], [2.216, 1.599, 22.528], [3.904, 8.467, 17.698], [7.464, 4.192, 21.435], [5.714, 5.709, 18.805], [2.217, 6.851, 22.533], [9.207, 5.602, 20.953], [7.469, 7.999, 22.96], [9.204, 0.351, 20.942], [0.466, 7.997, 22.956], [3.958, 9.773, 19.324], [0.466, 4.188, 21.43], [7.62, 9.682, 19.199], [1.955, 1.937, 16.802], [10.267, 0.788, 14.203], [5.719, 8.321, 21.144], [2.178, 4.444, 17.359], [2.216, 5.601, 20.95], [4.08, 6.968, 19.064], [0.6, 8.38, 17.776], [7.464, 2.746, 22.958], [7.466, 9.438, 21.425], [9.213, 3.075, 21.141], [9.238, 5.858, 18.829], [9.216, 8.321, 21.141], [0.465, 9.436, 21.427], [7.461, 0.304, 22.899], [0.394, 4.441, 19.248], [7.562, 8.392, 17.583], [0.435, 9.706, 19.345], [9.212, 1.601, 22.527], [5.715, 3.075, 21.144], [2.233, 0.692, 18.807], [5.718, 5.603, 20.951], [7.408, 1.739, 19.028], [5.695, 4.391, 17.114], [0.412, 3.257, 17.498], [6.052, 1.594, 16.82], [3.968, 0.302, 22.898], [2.218, 3.072, 21.138], [0.467, 2.745, 22.951], [9.254, 0.632, 18.827], [5.714, 0.352, 20.94], [3.967, 7.996, 22.955], [3.497, 3.408, 14.832], [2.217, 8.322, 21.141], [7.441, 4.378, 19.175], [5.718, 6.85, 22.538], [5.868, 7.048, 17.114], [7.47, 3.098, 17.451], [5.714, 1.597, 22.528], [7.73, 9.994, 12.348], [4.005, 4.458, 19.254], [0.458, 0.304, 22.898], [5.7, 0.653, 18.805], [9.19, 2.021, 17.266], [2.307, 5.782, 18.853], [2.202, 9.721, 17.509], [9.48, 8.595, 13.654], [2.266, 7.212, 17.344], [7.463, 5.555, 22.915], [9.215, 6.852, 22.537], [3.963, 2.744, 22.957], [3.967, 4.188, 21.432], [2.214, 0.349, 20.945], [3.979, 1.754, 18.569], [3.966, 5.554, 22.907], [0.519, 6.942, 19.178], [9.344, 7.337, 17.32], [7.568, 7.952, 13.593], [3.981, 9.146, 15.712], [3.72, 3.231, 17.087], [3.734, 5.667, 13.19], [5.535, 7.187, 14.372], [9.725, 10.232, 12.457], [7.47, 6.924, 19.039], [1.274, 2.849, 12.837], [6.278, 5.754, 15.547], [7.524, 9.269, 15.56], [0.717, 7.749, 13.185], [2.555, 0.331, 14.328], [5.779, 10.373, 15.616], [9.662, 9.744, 15.237], [8.024, 6.39, 15.026], [0.988, 9.28, 11.861], [9.414, 4.898, 14.893], [9.179, 4.614, 17.188]]}, "structure_after_r2SCAN": {"cell_angstrom": [10.5, 10.5, 28.0], "elements": "O O Si O O O O Si O O O Si O O O Si O Si Si O O O O O O O Si O Si Si O O O Si O O Si O Si O Si O O O O Si O O Si O Si O O O O Si O O Si O O Si Si O O Si Si O Si Si O O O Hf O Hf O Hf Hf Hf Hf Hf O O O O O Hf O O O O O O O Hf O Hf O Hf O Hf O O Hf O Hf O Hf O O O Hf O O O O Hf O O O O O Hf O Hf Hf O O O Hf O Hf O O O O Hf O Hf O O O O O Sc O Sc O O Mg O O Sc O Mg O Sc Sc O O Sc O", "tags": "0111011001111001111101001101100101010000011001100000110001111011000011011112221212222212111212112221222111221211112221221212112112111111222221211111111111111111111", "positions_angstrom": [[8.967, 6.445, 8.083], [0.578, 3.446, 15.27], [4.327, 3.948, 13.31], [4.915, 6.798, 9.596], [9.405, 0.626, 7.969], [8.082, 6.49, 12.185], [9.369, 5.026, 10.317], [9.169, 3.607, 6.214], [5.308, 5.463, 5.255], [7.393, 1.757, 13.247], [5.49, 9.259, 9.993], [6.731, 0.445, 12.504], [6.058, 9.47, 17.351], [7.286, 8.563, 7.847], [1.901, 3.538, 7.496], [2.904, 9.18, 14.627], [7.521, 0.362, 9.502], [2.065, 4.351, 8.883], [9.116, 10.479, 9.378], [2.465, 9.624, 9.489], [4.008, 9.13, 7.336], [3.656, 4.694, 9.014], [6.119, 5.39, 7.688], [0.86, 5.498, 8.756], [2.372, 1.098, 11.04], [5.775, 10.205, 13.542], [3.455, 10.267, 8.331], [8.678, 4.035, 12.775], [1.526, 10.28, 10.652], [6.698, 5.622, 6.136], [3.082, 10.198, 5.174], [10.353, 0.403, 10.41], [2.336, 0.606, 7.507], [2.394, 2.662, 11.472], [7.866, 4.524, 5.789], [1.388, 8.642, 15.114], [9.377, 0.523, 6.342], [7.292, 7.122, 5.78], [1.704, 3.716, 5.893], [3.676, 7.601, 5.04], [1.979, 0.696, 5.912], [3.884, 3.18, 11.942], [5.46, 7.567, 11.929], [3.804, 6.419, 7.22], [4.608, 0.813, 8.854], [4.558, 7.047, 13.185], [5.861, 1.051, 11.254], [8.884, 2.026, 5.89], [8.414, 7.812, 8.757], [9.402, 3.874, 7.799], [4.685, 5.792, 8.411], [0.396, 0.261, 5.765], [1.786, 3.484, 10.21], [7.912, 3.602, 15.119], [2.661, 4.949, 5.33], [9.754, 5.168, 8.704], [0.123, 4.007, 5.532], [10.519, 5.785, 12.858], [7.453, 3.305, 13.582], [3.22, 7.992, 13.443], [7.43, 7.451, 10.005], [7.172, 8.71, 6.213], [9.215, 5.409, 11.925], [6.001, 4.056, 13.46], [8.358, 9.813, 5.844], [4.127, 9.036, 5.719], [3.829, 6.07, 5.637], [2.122, 2.226, 5.337], [5.9, 7.762, 10.392], [5.893, 0.303, 9.829], [5.762, 9.239, 5.547], [9.484, 8.88, 9.256], [9.822, 9.722, 17.111], [1.656, 1.865, 14.496], [0.856, 1.679, 18.825], [4.336, 9.347, 21.226], [0.835, 5.466, 22.706], [2.583, 1.51, 22.329], [4.258, 8.359, 17.536], [7.832, 4.103, 21.236], [6.048, 5.612, 18.635], [2.585, 6.762, 22.334], [9.574, 5.513, 20.754], [7.836, 7.911, 22.76], [9.572, 0.262, 20.743], [0.834, 7.908, 22.756], [4.319, 9.685, 19.136], [0.834, 4.1, 21.231], [7.95, 9.594, 19.009], [2.266, 1.832, 16.632], [10.511, 0.71, 14.095], [6.087, 8.232, 20.945], [2.525, 4.345, 17.171], [2.583, 5.512, 20.75], [4.419, 6.875, 18.908], [0.954, 8.298, 17.55], [7.832, 2.658, 22.758], [7.834, 9.349, 21.226], [9.581, 2.986, 20.942], [9.595, 5.791, 18.635], [9.583, 8.232, 20.942], [0.833, 9.348, 21.227], [7.828, 0.216, 22.7], [0.745, 4.367, 19.054], [7.887, 8.285, 17.414], [0.796, 9.623, 19.138], [9.58, 1.512, 22.328], [6.082, 2.986, 20.944], [2.567, 0.596, 18.624], [6.085, 5.515, 20.752], [7.745, 1.648, 18.859], [6.001, 4.284, 16.951], [0.748, 3.171, 17.336], [6.388, 1.491, 16.646], [4.336, 0.213, 22.699], [2.586, 2.983, 20.939], [0.834, 2.656, 22.751], [9.599, 0.547, 18.648], [6.081, 0.263, 20.74], [4.334, 7.907, 22.756], [3.775, 3.245, 14.665], [2.584, 8.233, 20.942], [7.789, 4.294, 18.987], [6.086, 6.762, 22.339], [6.186, 6.953, 16.969], [7.803, 2.999, 17.299], [6.082, 1.509, 22.329], [7.933, 9.936, 12.134], [4.353, 4.359, 19.061], [0.826, 0.215, 22.699], [6.044, 0.552, 18.624], [9.522, 1.939, 17.096], [2.652, 5.693, 18.655], [2.565, 9.627, 17.332], [9.677, 8.513, 13.518], [2.633, 7.112, 17.146], [7.831, 5.466, 22.716], [9.583, 6.763, 22.338], [4.331, 2.655, 22.758], [4.334, 4.099, 21.233], [2.581, 0.26, 20.746], [4.319, 1.653, 18.376], [4.334, 5.465, 22.708], [0.877, 6.863, 18.957], [9.682, 7.254, 17.119], [7.76, 7.878, 13.516], [4.256, 9.051, 15.549], [4.066, 3.126, 16.925], [3.945, 5.536, 13.093], [5.725, 7.06, 14.29], [9.887, 10.177, 12.372], [7.822, 6.838, 18.861], [1.485, 2.808, 12.771], [6.537, 5.636, 15.412], [7.799, 9.17, 15.389], [0.902, 7.67, 13.074], [2.782, 0.206, 14.166], [6.06, 10.28, 15.463], [9.903, 9.656, 15.104], [8.268, 6.304, 14.918], [1.13, 9.246, 11.8], [9.672, 4.802, 14.79], [9.503, 4.535, 17.005]]}, "run_times": ["melt and quench of 2 cells with the learned potential PET-MAD, 64 runs (163 atoms): 2,967 to 6,470 s each on 4 vCPUs (AMD EPYC, Intel Xeon).", "r²SCAN relaxation, 128 runs (163 atoms): 99 to 826 s each on 16 vCPUs (AMD EPYC, Intel Xeon).", "HSE06 single point, 4 runs (163 atoms): 669 to 952 s each on 16 vCPUs (Intel Xeon)."]}